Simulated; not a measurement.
{"formula": "BaYPd2P2", "space_group": "P-3m1", "property": "optical response and colour of a metal", "method": {"name": "r²SCAN", "program": "dft", "known_error": "In our tests on 21 metals, its reflectance near 633 nm missed the measured one by 4 percentage points in the median, but by 19 to 28 in copper, TiN and AuAl₂, and in an earlier test by 38 in VN."}, "notes": ["The spectrum is that of independent particles, without local fields or spin–orbit coupling. The free electrons' damping isn't calculated, but taken as 0.1 eV. The transitions between bands are smeared by 0.1 eV, and their lifetimes, which would smooth peaks and dips, are left out.", "A reflectance is a flat surface's at normal incidence, and the colour is that of its mirror reflection in daylight. They and ε are means over polarisations. The film is free-standing and has that mean ε, and the sunlight is AM1.5G. The sphere is far smaller than the wavelength, and a value for a range is a mean over photon energy. The dip is the lowest clear local minimum from 390 to 750 nm, and its place is only rough.", "The lowest plasmon is taken as the first energy at which ε₁ rises through zero with an ε₂ under 2, or under 5 if that zero is sharp. The strongest peak of energy loss can lie far higher. Over 8 eV ε₁ often grazes zero, so the plasmon can be many eV wide, and another zero could have counted. Its energy hasn't been tested against measurement."], "values": {"unscreened_plasma_energy_of_free_electrons_eV": 3.72, "least_unscreened_plasma_energy_over_polarisations_eV": 0.54, "polarisation_of_plasmon_and_onset": "across c", "lowest_plasmon_eV": 12.85, "interband_onset_eV": null, "reflectance_percent": {"450 nm": 29, "550 nm": 48, "633 nm": 49, "650 nm": 48}, "permittivity_at_633_nm": {"ε1": 3.3, "ε2": 16}, "dip_in_reflectance": {"wavelength_nm": 410, "reflectance_percent": 23}, "interband_ε2": {"0.5 eV": 19, "0.75 eV": 14, "1 eV": 8.1, "1.25 eV": 6.9, "1.5 eV": 9.3, "2 eV": 16, "3 eV": 4.9, "5 eV": 6.2}, "colour_CIELAB": {"L*": 74, "a*": -7, "b*": 19, "C*": 20}, "sunlight_absorbed_by_an_opaque_piece_percent": 53, "daylight_through_a_10_nm_film_percent": 35, "width_of_hyperbolic_range_eV": 0.81, "absorption_of_a_small_sphere_in_water_um2_per_um3": {"400 to 700 nm": 23, "700 to 1350 nm": 7.9}, "mean_interband_ε2_from_800_to_2500_nm": 11}, "structure": {"cell": {"a": 4.185, "c": 8.496}, "sites": [["Ba", "1a", 0, 0, 0], ["Y", "1b", 0, 0, 0.5], ["Pd", "2d", "1/3", "2/3", 0.2791], ["P", "2d", "1/3", "2/3", 0.7164]], "relaxed_in": "r²SCAN", "starting_structure": "a guess, made by putting other elements into a known structure and scaling its cell"}, "ground_state": {"method": "r²SCAN", "program": "dft", "energy_above_hull_meV_per_atom": 0, "magnetic_order": "none"}, "notes_on_the_results": {"notes": ["The free electrons' plasma energy is 3.72 eV (4.5 across c and 0.5 along c). The plasmon is given for light polarised across c, where the crystal conducts best. That polarisation's ε₁ first rises through zero at 1.43 eV, but with an ε₂ of 9.7 that is too damped to count as a plasmon. The lowest zero that is sharp, or has little loss, is the plasmon at 12.85 eV.", "Up to 8 eV, the mean ε₂ of the transitions between bands has local peaks of 21 at 0.6 eV, 16 at 1.9 eV and 9.6 at 4.2 eV. For light polarised across c, the ε₂ of the transitions between bands is already over 1 at 0.3 eV, the lowest energy that is looked at, so no onset is given. A clear window, in which it stays under 1 just above the plasmon, is looked for only where the plasmon lies under 5 eV.", "At 633 nm, by axis, ε is −0.25 + 14i across c and 10 + 20i along c.", "Between 0.5 and 5 eV, a small sphere of it in water absorbs with its most prominent peak at 2.61 eV, where its cross-section for each volume is 38 μm² per μm³ and ε is −1.3 + 4.9i for the polarisation that absorbs most. By 5 eV that cross-section has risen further, to 55. The sphere's plasmon needs ε₁ near −3.5 and a small ε₂.", "From 0.3 eV, the lowest energy that is looked at, to 1.11 eV the crystal is hyperbolic: ε₁ is negative for one polarisation and positive for another, and in both larger in size than ε₂. The loss matters least at 0.36 eV, where ε is −123 + 59i across c and 17 + 5.6i along c. Its upper end is set by the negative ε₁, and just beyond it ε is −9.4 + 9.4i across c."]}, "run_times": {"this_property": ["r²SCAN single point with independent-particle optics (6 atoms, 540 k-points, 92 bands, k·p interpolation between the k-points): 52 s on 4 vCPUs (AMD EPYC)."]}}